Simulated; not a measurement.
{"formula": "HoSF", "space_group": "P4/nmm", "property": "Seebeck coefficient against doping and temperature", "of": {"carriers": "electrons"}, "method": {"name": "Boltzmann equation at a constant relaxation time, on r²SCAN's bands with spin–orbit coupling", "program": "VASP 6.6.1 and BoltzTraP2 26.3.1", "known_error": "In our only tests with gaps over 1 eV in r²SCAN, on three oxides and TiCoSb, whose gaps reach 2.2 eV, it fell short of all 14 measured coefficients, typically by a third."}, "notes": ["The bands are VASP's, with its own PAW files, since our DFT code can't give spin–orbit coupling with the PAW files that we made to hold 4f in the core. So their gap without the coupling can differ from the ground state's.", "BoltzTraP2 interpolated the bands from 112 k-points that symmetry leaves distinct, and misses further points near the edges by about 2 meV.", "Each mass is that of one parabolic band with as many electrons and the same conductivity or Seebeck coefficient.", "The values without an axis are for grains of all orientations side by side.", "While one sign of carrier conducts, the coefficient depends on how the relaxation time changes with energy, and not on its length. The second set of values has scattering in proportion to the density of states, which in doped crystals missed measurements by more, nearly always falling short, and sometimes had the wrong sign.", "The highest power factor is sought among the dopings of 10¹⁷ to 10²¹ per cm³ that give the coefficient the carriers' own sign, and leave the Fermi level within 0.5 eV of the gap.", "Doping only moves the Fermi level in the static crystal's bands, which is crude at 10²¹ per cm³. Phonon drag and polarons are left out, and whether the crystal can be so doped or so heated isn't calculated.", "The remaining notes are on the crystal's structure and ground state.", "Ho is calculated as trivalent, with its 4f electrons held in the core, so their moment and levels are left out. Its PAW file is pslibrary's, regenerated with an added f projector that was set by agreement with VASP.", "The gap in r²SCAN is typically 20 to 30% too narrow, by our tests."], "caution": "Some of these results are doubtful; see the notes after them.", "structure": {"origin_choice": 2, "cell": {"a": 3.743, "c": 6.776}, "sites": [["Ho", "2c", 0.25, 0.25, 0.226], ["S", "2c", 0.25, 0.25, 0.6453], ["F", "2a", 0.75, 0.25, 0]], "relaxed_in": "r²SCAN", "starting_structure": "a measured one from the Crystallography Open Database"}, "values": {"net_doping_per_cm3": [1e+18, 1e+19, 1e+20, 1e+21], "seebeck_coefficient_microvolt_per_K": {"300 K": [-385, -196, -60, null], "600 K": [-475, -280, -110, null], "900 K": [-528, -331, -150, null]}, "seebeck_coefficient_with_scattering_by_density_of_states_microvolt_per_K": {"300 K": [-337, -156, -39, null], "600 K": [-428, -235, -77, null], "900 K": [-480, -284, -110, null]}, "seebeck_coefficient_by_axis_microvolt_per_K": {"a": {"300 K": [-385, -196, -60, null], "600 K": [-475, -280, -110, null], "900 K": [-528, -332, -150, null]}, "c": {"300 K": [-386, -197, -60, null], "600 K": [-475, -280, -110, null], "900 K": [-527, -330, -147, null]}}, "conductivity_over_relaxation_time_1e18_per_ohm_m_s": {"300 K": [0.073, 0.73, 7.0, null], "600 K": [0.072, 0.71, 7.0, null], "900 K": [0.07, 0.7, 6.9, null]}, "conductivity_over_relaxation_time_by_axis_1e18_per_ohm_m_s": {"a": {"300 K": [0.094, 0.94, 9.1, null], "600 K": [0.092, 0.92, 9.0, null], "900 K": [0.091, 0.91, 8.9, null]}, "c": {"300 K": [0.03, 0.3, 3.0, null], "600 K": [0.03, 0.3, 2.9, null], "900 K": [0.029, 0.29, 2.9, null]}}, "undoped_seebeck_coefficient_microvolt_per_K": {"900 K": -442}, "undoped_seebeck_coefficient_with_scattering_by_density_of_states_microvolt_per_K": {"900 K": -877}, "undoped_seebeck_coefficient_by_axis_microvolt_per_K": {"a": {"900 K": -399}, "c": {"900 K": -774}}, "undoped_conductivity_over_relaxation_time_1e18_per_ohm_m_s": {"900 K": 0.0002}, "undoped_conductivity_over_relaxation_time_by_axis_1e18_per_ohm_m_s": {"a": {"900 K": 0.00027}, "c": {"900 K": 7e-05}}, "undoped_carriers_of_each_sign_per_cm3": {"900 K": 2100000000000000.0}, "fermi_level_above_the_conduction_band_bottom_eV": {"300 K": [-0.05, 0.02, 0.18, null], "600 K": [-0.16, -0.03, 0.16, null], "900 K": [-0.28, -0.1, 0.14, null]}, "conductivity_mass_in_electron_masses": {"300 K": [0.39, 0.39, 0.4, null], "600 K": [0.39, 0.39, 0.4, null], "900 K": [0.4, 0.4, 0.41, null]}, "seebeck_mass_in_electron_masses": {"300 K": [0.43, 0.43, 0.44, null], "600 K": [0.43, 0.43, 0.44, null], "900 K": [0.44, 0.44, 0.44, null]}, "highest_power_factor_over_relaxation_time_1e10_W_per_m_K2_s": {"300 K": 3.1, "600 K": 8.6, "900 K": 16}, "doping_at_that_power_factor_per_cm3": {"300 K": 3e+19, "600 K": 7e+19, "900 K": 1e+20}, "seebeck_coefficient_at_that_power_factor_microvolt_per_K": {"300 K": -131, "600 K": -132, "900 K": -135}, "gap_of_these_bands_eV": 1.66}, "ground_state": {"method": "r²SCAN", "program": "our DFT code", "energy_above_hull_meV_per_atom": 0, "magnetic_order_without_4f_moments": "none"}, "notes_on_the_results": {"notes": ["The bands have a gap of 1.66 eV, against a gap of 1.75 eV without spin–orbit coupling. The 4f electrons of Ho are held in the core. That leaves out their moments, which would scatter the carriers, and their levels, which may lie in the gap and trap them.", "Within 0.3 eV of their bottom, the conduction bands have minima at Γ (one valley).", "The undoped values hang on the gap, and the coefficient above all on the assumption that electrons and holes have the same relaxation time. At 900 K they hold only for a perfect crystal, since a real one's defects can outnumber so few carriers. At 900 K the coefficient can be tens of μV/K off, since the sums count no state over 18 kT from the Fermi level. At 300 and 600 K the gap is too wide for the sums to give them.", "A null Seebeck coefficient at one doping is where the Fermi level would lie over 0.5 eV beyond the gap, which wasn't calculated.", "The remaining notes are on the crystal's structure and ground state.", "Learned potentials relaxed some other structures of this formula and put them higher, and DFT didn't calculate them, so one may still be lower."]}, "run_times": {"this_property": ["VASP, r²SCAN single point, 2 runs (6 atoms): 14 s (75 k-points, light settings) and 40 s (192 k-points) on 4 vCPUs (AMD EPYC).", "VASP, r²SCAN single point with band energies (6 atoms, 100 k-points, bands at 68 k-points): 58 s on 4 vCPUs (AMD EPYC).", "VASP, r²SCAN+SOC single point with band energies, 3 runs (6 atoms, 100 k-points): from 5.1 min (bands at 38 k-points) to 11 min (bands at 50 k-points) on 4 vCPUs (AMD EPYC), summing to 22 min.", "BoltzTraP2, band interpolation and Boltzmann transport (6 atoms, 10 bands, 112 irreducible k-points): 6 s on 4 vCPUs (AMD EPYC).", "BoltzTraP2, band interpolation and search for valleys (6 atoms, 10 bands, 112 irreducible k-points): 4 s on 4 vCPUs (AMD EPYC).", "Together these used 97 vCPU-minutes."]}}